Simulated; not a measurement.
{"formula": "Li3Np2PuSe6", "space_group": "C2/m", "property": "effective masses", "method": {"name": "r²SCAN without spin–orbit coupling or phonons, as the bare bands' conductivity masses, averaged over each edge's carriers at 300 K", "program": "The DFT code and BoltzTraP2 26.3.1", "known_error": "We have no test on magnets or on bands as narrow as its electrons', whose masses depend strongly on the functional, and whose real carriers often hop as small polarons."}, "notes": ["A carrier's mass is the harmonic mean over directions.", "The distance to the next band is the least at one k-point, among the states within 0.1 eV of the edge.", "A density-of-states mass is that of one band with both spins which would hold as many carriers.", "The moments are held in their order, which a real crystal may have lost at 300 K. Another order, even of nearly the same energy, can halve or double a heavy mass.", "In reality an actinide's 5f bands are much changed by spin–orbit coupling and by correlation, which are left out, so the figures for any edge that is made of them are only a rough guide.", "Coordinates of k are in the reciprocal axes of the conventional cell.", "The remaining notes are on the crystal's structure and ground state.", "A partly filled 5f shell has several states in r²SCAN, and a calculation can end in one that is up to 0.1 eV per atom above the lowest, with another gap and another ranking of the magnetic orders.", "The ground state's moments on neptunium and plutonium are the spins alone, without the orbital moments that spin–orbit coupling brings. The real moments on neptunium and plutonium, and their order, may be quite different, or they may vanish.", "r²SCAN puts the filled 5f levels of neptunium and plutonium too high and the empty ones too low, so the real gap may be much wider than r²SCAN's.", "r²SCAN can choose the wrong magnetic order, or give one to a crystal that really has none."], "caution": "Some of these results are doubtful; see the notes after them.", "structure": {"cell": {"a": 7.237, "b": 12.579, "c": 6.929, "beta": 110.36}, "sites": [["Li", "2a", 0, 0, 0], ["Li", "4g", 0, 0.3366, 0], ["Np", "4h", 0, 0.1673, 0.5], ["Pu", "2d", 0, 0.5, 0.5], ["Se", "4i", 0.253, 0, 0.7563], ["Se", "8j", 0.2487, 0.1666, 0.2437]], "relaxed_in": "r²SCAN", "starting_structure": "a calculated one from the Alexandria database"}, "values": {"electron_mass_mₑ": 7.3, "electron_masses_by_direction_mₑ": {"normal to the bc plane": 3.9, "along c": 10, "along b": 18}, "electron_density_of_states_mass_mₑ": 9.1, "effective_density_of_conduction_states_at_300_K_per_cm3": 6.9e+20, "conduction_bottom_at": "zone-boundary point k = (0, 1, 0.5)", "distance_to_the_next_conduction_band_of_its_spin_eV": 0.01, "distance_to_the_conduction_bottom_of_the_other_spin_eV": 0.81, "hole_mass_mₑ": 1.0, "hole_masses_by_direction_mₑ": {"along a": 0.52, "along b": 1.8, "normal to the ab plane": 2.9}, "hole_density_of_states_mass_mₑ": 1.9, "effective_density_of_valence_states_at_300_K_per_cm3": 6.5e+19, "valence_top_at": "zone-boundary point k = (0.5, 0.5, 0)", "distance_to_the_next_valence_band_of_its_spin_eV": 0.06, "distance_to_the_valence_top_of_the_other_spin_eV": 1.52}, "ground_state": {"method": "r²SCAN", "program": "dft", "energy_above_hull_meV_per_atom": 4, "magnetic_order": "ferromagnetic", "kind_of_order_is_decided_in_this_method": false}, "notes_on_the_results": {"notes": ["HSE06 puts the conduction bottom at zone-boundary point k = (0.5, 0.5, −0.5), so the electrons' masses may differ from these.", "HSE06 puts the valence top at Γ, so the holes' masses may differ from these.", "The gap of these bands, 0.47 eV, is well under HSE06's, 1.33, so their edges may be other states than the real ones, or have other shapes.", "The remaining notes are on the crystal's structure and ground state.", "The magnetic order is undecided, since the lowest states are too close to rank with confidence.", "The gap depends on the order: in r²SCAN and on the same k-points, another state, with opposed spins and no net moment, has a gap that is 0.10 eV wider."]}, "run_times": {"this_property": ["r²SCAN single point with band energies, 7 runs (12 atoms, 150 k-points, spin-polarised): from 73 s to 5.0 min (both of those: bands at 320 k-points) on 16 vCPUs, summing to 22 min.", "BoltzTraP2, band interpolation and Boltzmann transport (12 atoms, 9 bands, 720 irreducible k-points): 35 s on 4 vCPUs (AMD EPYC).", "Together these used 5.9 vCPU-hours."]}}